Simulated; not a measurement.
{"formula": "C13H12ClN3O3", "space_group": "Cc", "property": "effective masses", "method": {"name": "r²SCAN+rVV10 without spin–orbit coupling or phonons, as the bare bands' conductivity masses, averaged over each edge's carriers at 300 K", "program": "The DFT code and BoltzTraP2 26.3.1"}, "notes": ["A carrier's mass is the harmonic mean over directions.", "The distance to the next band is the least at one k-point, among the states within 0.1 eV of the edge.", "A density-of-states mass gives the effective density of states at 300 K, and can lie under the conductivity mass where a band isn't parabolic.", "Values are capped at 50 mₑ. A heavier mass is only rough, and the interpolation's noise can make it far too light.", "Coordinates of k are in the reciprocal axes of the conventional cell.", "The remaining notes are on the crystal's structure and ground state.", "In a crystal of molecules, the gap in r²SCAN+rVV10 was typically 35 to 45% narrower than by G₀W₀ in our tests."], "structure": {"cell": {"a": 27.54, "b": 3.658, "c": 12.144, "beta": 91.17}, "sites": [["C", "4a", 0, -0.0023, 0], ["C", "4a", -0.0011, 0.0599, 0.6132], ["C", "4a", 0.0404, 0.0274, 0.1737], ["C", "4a", 0.0769, 0.2167, 0.0052], ["C", "4a", 0.0806, 0.1644, 0.1189], ["C", "4a", 0.1241, 0.2743, 0.1849], ["C", "4a", 0.2448, 0.4411, 0.1158], ["C", "4a", 0.2888, 0.3933, 0.6576], ["C", "4a", 0.2932, 0.2616, 0.7666], ["C", "4a", 0.3284, 0.3543, 0.5878], ["C", "4a", 0.3362, 0.0979, 0.8032], ["C", "4a", 0.3709, 0.1869, 0.6237], ["C", "4a", 0.3745, 0.0589, 0.7317], ["H", "4a", 0.0421, -0.0126, 0.2624], ["H", "4a", 0.1061, 0.3349, 0.9583], ["H", "4a", 0.1619, 0.2242, 0.3814], ["H", "4a", 0.1688, 0.1542, 0.0523], ["H", "4a", 0.2122, 0.0469, 0.403], ["H", "4a", 0.2285, 0.4146, 0.7951], ["H", "4a", 0.2439, 0.3526, 0.0302], ["H", "4a", 0.3249, 0.4609, 0.5046], ["H", "4a", 0.3388, -0.002, 0.8871], ["H", "4a", 0.4008, 0.1532, 0.5682], ["H", "4a", 0.4072, 0.0774, 0.2607], ["H", "4a", 0.4669, 0.3313, 0.1516], ["O", "4a", 0.1211, 0.3673, 0.2822], ["O", "4a", 0.1844, 0.1447, 0.4407], ["O", "4a", 0.256, 0.2933, 0.8368], ["N", "4a", 0.0369, 0.1345, 0.9466], ["N", "4a", 0.1663, 0.2741, 0.1292], ["N", "4a", 0.2071, 0.4137, 0.1773], ["Cl", "4a", 0.4492, 0.3821, 0.9191]], "relaxed_in": "r²SCAN+rVV10", "starting_structure": "a measured one from the Crystallography Open Database"}, "values": {"electron_mass_mₑ": 12, "electron_masses_by_direction_mₑ": {"along b": 4.1, "at 15° from the normal to the bc plane": "over 50", "at 15° from c": "over 50"}, "electron_density_of_states_mass_mₑ": 8.9, "effective_density_of_conduction_states_at_300_K_per_cm3": 6.6e+20, "conduction_bottom_at": "zone-boundary point k = (0.5, 0.5, 0)", "distance_to_the_next_conduction_band_eV": 0.0, "hole_mass_mₑ": 3.9, "hole_masses_by_direction_mₑ": {"along b": 1.3, "at 18° from the normal to the bc plane": "over 50", "at 18° from c": "over 50"}, "hole_density_of_states_mass_mₑ": 7.7, "effective_density_of_valence_states_at_300_K_per_cm3": 5.4e+20, "valence_top_at": "zone-boundary point k = (1, 0, 0)", "distance_to_the_next_valence_band_eV": 0.0}, "ground_state": {"method": "r²SCAN+rVV10", "program": "dft", "energy_above_hull_meV_per_atom": 274, "magnetic_order": "none"}, "notes_on_the_results": {"notes": ["Electrons, whose edge lies at the zone-boundary point k = (0.5, 0.5, 0): 4.09 mₑ along b, 91 at 15° from the normal to the bc plane and 270 at 15° from c, with a harmonic mean of 11.6. Their density-of-states mass, with all bands and valleys, is 8.85 mₑ. At the edge's own wavevector, the next band lies 0.03 eV higher. Among the states within 0.1 eV of the edge, that vertical distance falls to zero.", "Holes, whose edge lies at the zone-boundary point k = (1, 0, 0): 1.32 mₑ along b, 410 at 18° from the normal to the bc plane and 2800 at 18° from c, with a harmonic mean of 3.94. Their density-of-states mass, with all bands and valleys, is 7.72 mₑ. At the edge's own wavevector, the next band lies 0.01 eV lower. Among the states within 0.1 eV of the edge, that vertical distance falls to zero.", "The remaining notes are on the crystal's structure and ground state.", "Its volume ends 7% smaller than in the measured structure from which it began. The calculation leaves out thermal and zero-point expansion."], "on_the_method": {"known_error": "We have no test on crystals of molecules or on bands as narrow as its electrons' and holes', whose masses depend strongly on the functional, and whose real carriers often hop as small polarons."}}, "run_times": {"this_property": ["r²SCAN+rVV10 single point with band energies, 5 runs (64 atoms, 40 k-points): from 25 s (bands at 1 k-point) to 3.3 min (bands at 320 k-points) on 16 vCPUs (Intel Xeon), summing to 9.7 min.", "BoltzTraP2, band interpolation and Boltzmann transport (64 atoms, 4 bands, 86 irreducible k-points): 2 s on 4 vCPUs (AMD EPYC).", "Together these used 2.6 vCPU-hours."]}}